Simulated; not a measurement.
{"formula": "La2PdPt4Zn3", "space_group": "P-4m2", "property": "orbital make-up of the electronic states", "method": {"name": "r²SCAN, with Löwdin's projections of the states", "program": "our DFT code", "known_error": "In our tests on 61 crystals, our DFT code and VASP agreed within 0.05 eV on a centre and 1 point on a share nine times in ten, but another choice of orbitals often changes a share by 10 to 60% of itself, and typically moves a centre by 0.1 eV, or by 0.3 for an early metal's d and 0.7 for a metal's p."}, "notes": ["Our DFT code projects the states on free atoms' orbitals, made orthogonal by Löwdin's method, and our own script averages over energy, so counts and shares are approximate.", "A shell's centre is the mean energy of the middle 80% of its filled states, over all its element's atoms, and its marks are the means around their 10% and 90% points. Its count includes its share of the bonds, so a formally empty shell has one too.", "In our tests against measurement (in arXiv:1505.05245 and arXiv:2007.11150), r²SCAN put the d states of Zn and Cd 1.6 to 3.2 eV too high.", "Energies are from the Fermi level, and states are counted down to −12 eV, or −17 for La 5d and Zn 3d. A shell may have gaps between its marks, so its centre is a mean and needn't be a level. Weight in a distant band can pull a mark far out, and the centre too.", "Densities of states are of both spins, and are converged to about 5%, except beside narrow peaks and in dips. Those at the Fermi level are averaged over about 0.1 eV, so beside a steep edge they take in its tail.", "The rest of the states lies in shells that aren't named, such as most elements' outer s, or in no orbital, as between the atoms. Most metals' empty p shells aren't projected on, so their neighbours' counts and shares take in part of that weight.", "The d shell of La is wide enough to take in part of the neighbours' states, so its weight in the filled states and at the Fermi level can be too high.", "The f shell of La is empty in the free atom, so its count is mixed in from other states, and its weight in the filled states and at the Fermi level depends much on the projection.", "These states are calculated without spin–orbit coupling, which would split Pt 5d."], "structure": {"cell": {"a": 4.109, "c": 11.36}, "sites": [["La", "2g", 0, 0.5, 0.2482], ["Pd", "1a", 0, 0, 0], ["Pt", "1c", 0.5, 0.5, 0.5], ["Pt", "1d", 0, 0, 0.5], ["Pt", "2g", 0, 0.5, 0.8464], ["Zn", "1b", 0.5, 0.5, 0], ["Zn", "2g", 0, 0.5, 0.6279]], "relaxed_in": "r²SCAN", "starting_structure": "a calculated one from the Alexandria database"}, "values": {"filled_shells": {"La 5d": {"electrons_per_atom": 2.2, "centre_eV": -3.03, "lower_mark_eV": -6.0, "upper_mark_eV": -0.5}, "La 4f": {"electrons_per_atom": 0.2, "centre_eV": -2.3, "lower_mark_eV": -4.7, "upper_mark_eV": -0.4}, "Pd 4d": {"electrons_per_atom": 9.4, "centre_eV": -2.73, "lower_mark_eV": -4.5, "upper_mark_eV": -1.2}, "Pt 5d": {"electrons_per_atom": 9.1, "centre_eV": -3.27, "lower_mark_eV": -5.1, "upper_mark_eV": -1.7}, "Zn 3d": {"electrons_per_atom": 9.9, "centre_eV": -7.32, "lower_mark_eV": -7.5, "upper_mark_eV": -6.6}}, "states_at_the_fermi_level_per_eV_per_atom": 0.42, "mean_states_per_eV_per_atom_in_ranges_from_the_fermi_level": {"−1.5 to 0 eV": 0.48, "−0.3 to 0 eV": 0.34, "0 to 0.3 eV": 0.41, "0 to 1.5 eV": 0.57}, "shares_at_the_fermi_level_percent": {"La 5d": 35, "Pt 5d": 18, "Pd 4d": 6, "La 4f": 3, "Zn 3d": 1, "the rest": 37}, "states_at_the_fermi_level_per_eV_per_atom_of_its_element": {"La 5d": 0.73, "La 4f": 0.062, "Pd 4d": 0.27, "Pt 5d": 0.19, "Zn 3d": 0.011}}, "ground_state": {"method": "r²SCAN", "program": "our DFT code", "energy_above_hull_meV_per_atom": 76, "magnetic_order": "none"}, "notes_on_the_results": {"notes": ["Within 1.5 eV of the Fermi level the density of states, per eV and atom and averaged over about 0.1 eV, is highest (1.15) at the lower end of that range. Within 1.5 eV of the Fermi level it is lowest (0.29) at −0.25 eV."]}, "run_times": {"this_property": ["Our DFT code, r²SCAN single point with density of states (10 atoms, 243 k-points, 1,536-point k-mesh for the density of states): 28 s on 16 vCPUs (AMD EPYC)."]}}